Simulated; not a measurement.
{"formula": "Fr2Np2O7", "space_group": "C2/m", "property": "Bader charges", "method": {"name": "r²SCAN+U (U = 1 eV on Np), with Bader's analysis of the density", "program": "our DFT code", "known_error": "In our tests on over 100 crystals, our DFT code's and VASP's mean charges of an element differed by 0.01 e in the median, and by about 0.3 e at most, in perchlorates, where our DFT code's match a calculation with all the electrons."}, "notes": ["Sites are numbered by element in the order of the structure's list, and are given only where an element's atoms differ by 0.05 e or more.", "A Bader charge is not an oxidation state: in a salt it's usually smaller, and in an alloy it also counts how the atoms share the space.", "Our own script averages the atoms' charges, and gives any maximum of the density on a bond between two like atoms of a non-metal or metalloid to those atoms.", "The values leave out spin–orbit coupling.", "The remaining notes are on the crystal's structure and ground state.", "Nearly all the compounds of Fr from which the hull is built are copies of like elements' compounds, so a missing competing phase is likelier than usual.", "The ground state's moments on neptunium are the spins alone, without the orbital moments that spin–orbit coupling brings. The real moments on neptunium, and their order, may be quite different, or they may vanish.", "With spin–orbit coupling a gap in r²SCAN+U is usually too narrow, so it needn't be nearer the real one than the gap without.", "r²SCAN+U can choose the wrong magnetic order, or give one to a crystal that really has none."], "structure": {"cell": {"a": 14.343, "b": 4.397, "c": 7.664, "beta": 113.74}, "sites": [["Fr", "4i", 0.4005, 0, 0.6032], ["Np", "4i", 0.1492, 0, 0.991], ["O", "2a", 0, 0, 0], ["O", "4i", 0.093, 0, 0.7311], ["O", "4i", 0.2044, 0, 0.2507], ["O", "4i", 0.3109, 0, 0.0027]], "relaxed_in": "r²SCAN+U (U = 1 eV on Np)", "starting_structure": "a guess, made by putting other elements into another crystal's structure, with its cell estimated from like compounds, by learned potentials and a fit to DFT's volumes"}, "values": {"mean_charges_e": {"Fr": 0.91, "Np": 2.84, "O": -1.07}, "charges_of_unlike_sites_e": {"O1": -1.18, "O2": -0.99, "O3": -1.0, "O4": -1.18}, "mean_basin_volumes_Å3": {"Fr": 38.5, "Np": 14.8, "O": 16.3}}, "ground_state": {"method": "r²SCAN+U", "program": "our DFT code", "energy_above_hull_meV_per_atom": 0, "magnetic_order": "antiferromagnetic"}, "run_times": {"this_property": ["Our DFT code, r²SCAN+U single point with Bader charges (11 atoms, 200 k-points, spin-polarised): 1.7 min on 16 vCPUs (Intel Xeon)."]}}